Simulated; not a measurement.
{"formula": "CuInO2", "space_group": "P6_3/mmc", "property": "lattice thermal conductivity", "of": {"temperature_K": 600}, "method": {"name": "the phonons' Boltzmann equation with three-phonon, four-phonon and isotope scattering, and wave-like tunnelling between branches, on forces from r²SCAN", "program": "The DFT code, phono3py 4.13 and FourPhonon 1.3, with our own scripts for the force constants", "known_error": "In our test of r²SCAN near 300 K on 44 crystals that are bonded in three dimensions, it lay typically 13% above single crystals' measured values and 50% above polycrystals', and one in ten was off by a factor of 2."}, "notes": ["The crystal is taken as perfectly ordered, and any mixing of its elements on one kind of site, as in a solid solution, would usually lower the conductivity, and greatly if their masses differ widely.", "The conductivity is a mean over directions, for the perfect lattice as it is at 0 K, whether or not that survives to this temperature.", "The force constants were fitted to the forces in 78 randomly displaced supercells, with Born charges found by perturbation theory with r²SCAN.", "The strongest bonds set the cubic forces' share, which says little of a loosely held atom.", "The carriers' medians are weighted by the heat that each mode carries, and that of the free path needn't be the product of the other two. These medians follow whichever modes still carry the heat, so more scattering can raise them.", "Branches are counted from the lowest at each wavevector.", "The phonons' mesh has 1,445 wavevectors, and a listed mode's share of the heat is that of all its equivalent wavevectors together. The modes nearest Γ also stand for the longer waves that the mesh misses, so their shares, and those of the lowest frequencies, depend on the mesh. The four-phonon rates are sampled at random, so the lifetime and share of a mode that is scattered mostly that way can be far off.", "Tunnelling between branches is in the conductivity, and is left out of the shares of the heat and of the medians.", "The grains' walls are taken to scatter every phonon. The values by axis within one grain have the bulk crystal's tunnelling.", "Wavevectors q are in the reciprocal axes of the conventional cell.", "The remaining notes are on the crystal's structure and ground state.", "r²SCAN binds monovalent Cu in oxides too weakly against divalent Cu and the metal, by about 0.1 eV for each Cu atom in our test against measurement. So it makes Cu₂O unstable against CuO and Cu, though the real one is stable.", "r²SCAN puts Cu's and Ag's filled d levels too high, so such a compound's gap is typically 0.8 to 1.5 eV too narrow, and can close."], "caution": "Some of these results are doubtful; see the notes after them.", "values": {"conductivity_W_per_m_K": 13, "conductivity_by_axis_W_per_m_K": {"a": 11, "b": 11, "c": 18}, "isotopically_pure_conductivity_W_per_m_K": 13, "conductivity_in_100_nm_grains_W_per_m_K": 7.6, "conductivity_by_axis_within_one_100_nm_grain_W_per_m_K": {"a": 6.3, "b": 6.3, "c": 10}, "frequency_below_which_heat_is_carried_in_100_nm_grains_cm-1": {"50%": 77, "90%": 190}, "percent_of_heat_by_the_lowest_three_branches_in_100_nm_grains": 42, "lattice_thermal_diffusivity_mm2_per_s": 4.6, "isochoric_heat_capacity_MJ_per_m3_K": 2.85, "heat_carriers": {"median_free_path_nm": 71, "median_speed_km_per_s": 2.8, "median_lifetime_ps": 20, "percent_of_heat_capacity_that_carries_half_the_heat": 1.0}, "frequency_below_which_heat_is_carried_cm-1": {"50%": 57, "90%": 156}, "percent_of_heat_by_frequency_cm-1": {"0 to 25": 9, "25 to 50": 28, "50 to 75": 28, "75 to 100": 13, "100 to 125": 7, "125 to 150": 4, "150 to 175": 4, "175 to 200": 2, "200 to 225": 1, "over 225": 4}, "percent_of_heat_by_branch": {"1": 20, "2": 19, "3": 12, "4": 15, "5": 14, "6": 2, "7 to 24": 17}, "modes_that_carry_the_most_heat": [{"branch": 4, "at": "q = (1/17, 0, 1/5)", "equivalent_wavevectors": 12, "frequency_cm-1": 50, "speed_km_per_s": 5.9, "lifetime_ps": 42, "percent_of_heat": 5.6}, {"branch": 3, "at": "q = (1/17, 0, 0)", "equivalent_wavevectors": 6, "frequency_cm-1": 37, "speed_km_per_s": 5.1, "lifetime_ps": 71, "percent_of_heat": 4.3}, {"branch": 2, "at": "q = (1/17, 0, 1/5)", "equivalent_wavevectors": 12, "frequency_cm-1": 30, "speed_km_per_s": 3.2, "lifetime_ps": 76, "percent_of_heat": 3.1}, {"branch": 5, "at": "q = (0, 0, 1/5)", "equivalent_wavevectors": 2, "frequency_cm-1": 43, "speed_km_per_s": 7.3, "lifetime_ps": 79, "percent_of_heat": 2.9}, {"branch": 2, "at": "q = (1/17, 1/17, 1/5)", "equivalent_wavevectors": 12, "frequency_cm-1": 38, "speed_km_per_s": 3.9, "lifetime_ps": 55, "percent_of_heat": 2.6}, {"branch": 1, "at": "q = (1/17, 0, 1/5)", "equivalent_wavevectors": 12, "frequency_cm-1": 23, "speed_km_per_s": 2.7, "lifetime_ps": 91, "percent_of_heat": 2.5}, {"branch": 2, "at": "q = (1/17, 0, 0)", "equivalent_wavevectors": 6, "frequency_cm-1": 20, "speed_km_per_s": 2.8, "lifetime_ps": 120, "percent_of_heat": 2.3}, {"branch": 5, "at": "q = (1/17, 0, 2/5)", "equivalent_wavevectors": 12, "frequency_cm-1": 87, "speed_km_per_s": 6.7, "lifetime_ps": 16, "percent_of_heat": 2.1}], "heat_capacity_weighted_anharmonic_linewidth_percent_of_frequency": 2.6, "cubic_forces_at_classical_thermal_displacements_percent_of_harmonic": 27, "four_phonon_percent_of_heat_carrying_phonons_scattering": 17, "tunnelling_percent_of_conductivity": 2}, "structure": {"cell": {"a": 3.307, "c": 11.545}, "sites": [["Cu", "2c", "1/3", "2/3", 0.25], ["In", "2a", 0, 0, 0], ["O", "4f", "1/3", "2/3", 0.0916]], "relaxed_in": "r²SCAN", "starting_structure": "a calculated one from the Open Quantum Materials Database"}, "ground_state": {"method": "r²SCAN", "program": "dft", "energy_above_hull_meV_per_atom": 21, "magnetic_order": "none"}, "notes_on_the_results": {"notes": ["The conductivity would be 22% higher without four-phonon scattering, and unchanged in the relaxation-time approximation.", "Our own correction for the longest sound waves, which phono3py's mesh samples poorly, gives 10% of the conductivity.", "Tunnelling isn't calculated again for the mean values without four-phonon scattering, with one isotope of each element and in grains, but is held at 0.24 W/(m K).", "By the fitted force constants, the lowest optical mode at Γ is 39 cm⁻¹, moving the atoms mostly perpendicular to c, with 80% of its kinetic energy on In and 20% on O; and the lowest mode of the waves that double the cell, at A, is 26 cm⁻¹, moving the atoms mostly perpendicular to c, with 64% of its kinetic energy on In, 19% on Cu and 17% on O. Under 40 cm⁻¹ the fit can be off by tens of cm⁻¹, and can hide a weak instability.", "A separate calculation of its harmonic spectrum, by frozen waves, found no imaginary mode at its own wavevectors."]}, "run_times": {"this_property": ["Drawing of randomly displaced supercells: 1 s on 4 vCPUs (AMD EPYC).", "r²SCAN single point, 64 runs: from 15 s (24 atoms, 20 k-points) to 38 s (40 atoms, 12 k-points) on 4 vCPUs (AMD EPYC), summing to 30 min.", "r²SCAN single point, 18 runs (40 atoms): from 14 s to 32 s (both of those: 20 k-points) on 16 vCPUs (AMD EPYC), summing to 5.3 min.", "r²SCAN DFPT permittivity and Born charges with their ground state (8 atoms, 300 k-points, further k-points of its own for the field's response): 20 s on 16 vCPUs (AMD EPYC).", "phono3py and FourPhonon, phonon Boltzmann transport with three-phonon scattering and randomly sampled four-phonon processes, after a fit of force constants to given forces (8 atoms, 1,445 three-phonon q-points): 2.7 min on 16 vCPUs (Intel Xeon).", "Together these used 4.2 vCPU-hours."]}}